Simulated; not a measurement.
{"formula": "MgRh2Pt8", "space_group": "C2/m", "property": "magnetic ground state among collinear orders", "method": {"name": "r²SCAN", "program": "dft", "known_error": "On metals with no moment on V to Ni or in an f shell in our tests, it told rightly whether a magnet has a net moment or is an antiferromagnet in 4 of 7, gave moments to 7 of 18 that have no magnetic order, and made weak magnets' moments several times too large. Its competing phases and elements may have used any of our builds. Put on one zero, their energies agreed within 0.13 meV per atom in nine of ten, but about one magnetic run in fifty ended in another state."}, "notes": ["The moments are spins alone, and a site's is that within a sphere whose radius is about 0.4 of its atom's shortest bond.", "A label such as Pt1 counts that element's sites, in the structure's order.", "The values with spin–orbit coupling rest on a further run, with no atom moved and the spins started along c. All the others leave it out.", "The polarisation is averaged over about 0.1 eV.", "The magnetic orders were compared without spin–orbit coupling, which is strong on Rh, and can change which is lowest."], "caution": "Some of these results are doubtful; see the notes after them.", "values": {"magnetic_order": "ferromagnetic", "kind_of_order_is_decided_in_this_method": false, "net_moment_μB_per_formula_unit": 1.54, "magnetisation_T": 0.11, "site_moments_μB": {"Rh": 0.39, "Pt1": 0.14, "Pt2": 0.09, "Pt3": 0.11, "Pt4": 0.06}, "spin_polarisation_at_fermi_level_percent": 11, "with_spin_orbit": {"sizes_of_spin_moments_μB": {"Rh": 0.22}, "net_spin_moment_μB_per_formula_unit": 0.85}, "without_it_on_the_same_k_points": {"sizes_of_spin_moments_μB": {"Rh": 0.37}, "net_spin_moment_μB_per_formula_unit": 1.45}, "list_of_orders": [{"order": "parallel spins", "energy_meV_per_magnetic_atom": 0}, {"order": "spins opposed in none of the Rh–Rh pairs at 4.84 Å and all at 6.09 Å", "energy_meV_per_magnetic_atom": 1.0}, {"order": "no moments", "energy_meV_per_magnetic_atom": 2.7}, {"order": "spins opposed in all of the Rh–Rh pairs at 4.84 Å and none at 6.09 Å (0.2 μB on Rh)", "energy_meV_per_magnetic_atom": 2.7}]}, "structure": {"cell": {"a": 14.118, "b": 3.901, "c": 6.21, "beta": 105.45}, "sites": [["Mg", "2a", 0, 0, 0], ["Rh", "4i", 0.2764, 0, 0.368], ["Pt", "4i", 0.0931, 0, 0.4474], ["Pt", "4i", 0.1819, 0, 0.9157], ["Pt", "4i", 0.3636, 0, 0.8152], ["Pt", "4i", 0.4537, 0, 0.2733]], "relaxed_in": "r²SCAN", "starting_structure": "a calculated one from the Alexandria database"}, "ground_state": {"method": "r²SCAN", "program": "dft", "energy_above_hull_meV_per_atom": 31}, "notes_on_the_results": {"notes": ["By their coarse meshes of k-points, the list's energies can be several meV off.", "The magnetic order is undecided, since the lowest states are too close to rank with confidence. One of them has opposed spins and no net moment, and the values are for another. DFT often gives a metal weak moments that the real one lacks, so this one's may not be real.", "This is the lowest state found from 27 collinear starts. The list's distances and energies, per Rh, are from rougher runs with fewer k-points, on the structure relaxed from parallel spins. With the full k-points, and relaxed only where that promised a gain, the best other state lies 1.3 meV per Rh higher."]}}